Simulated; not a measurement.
{"formula": "CoNiPd2", "space_group": "P4/mmm", "property": "optical response and colour of a metal", "method": {"name": "r²SCAN", "program": "dft", "known_error": "In our tests on 21 metals, its reflectance near 633 nm missed the measured one by 4 percentage points in the median, but by 19 to 28 in copper, TiN and AuAl₂, and in an earlier test by 38 in VN."}, "notes": ["The spectrum is that of independent particles, without local fields or spin–orbit coupling. The free electrons' damping isn't calculated, but taken as 0.1 eV. The transitions between bands are smeared by 0.1 eV, and their lifetimes, which would smooth peaks and dips, are left out.", "A reflectance is a flat surface's at normal incidence, and the colour is that of its mirror reflection in daylight. They and ε are means over polarisations. The film is free-standing and has that mean ε, and the sunlight is AM1.5G. The sphere is far smaller than the wavelength, and a value for a range is a mean over photon energy.", "These are the figures of the magnetic order that is given, and can change much with that order. The plasma energy and colour can be far off if the moments are false.", "The lowest plasmon is taken as the first energy at which ε₁ rises through zero with an ε₂ under 2, or under 5 if that zero is sharp.", "The remaining notes are on the crystal's structure and ground state.", "r²SCAN puts the magnetic metals Cr, Fe and Co too low in energy beside many of their compounds, so one that has been made can seem unstable, most of all where that element is among its competing phases.", "r²SCAN can give a metal moments that are too large, or that the real one lacks, and can choose the wrong order."], "values": {"unscreened_plasma_energy_of_free_electrons_eV": 6.55, "least_unscreened_plasma_energy_over_polarisations_eV": 6.27, "polarisation_of_plasmon_and_onset": "along c", "lowest_plasmon_eV": null, "interband_onset_eV": null, "reflectance_percent": {"450 nm": 63, "550 nm": 67, "633 nm": 69, "650 nm": 69}, "permittivity_at_633_nm": {"ε1": -14, "ε2": 24}, "interband_ε2": {"0.5 eV": 38, "0.75 eV": 37, "1 eV": 32, "1.25 eV": 29, "1.5 eV": 27, "2 eV": 23, "3 eV": 11, "5 eV": 4.7}, "plasmonic_quality_−ε1/ε2_at_633_nm": 0.57, "colour_CIELAB": {"L*": 85, "a*": 0, "b*": 4, "C*": 4}, "sunlight_absorbed_by_an_opaque_piece_percent": 30, "daylight_through_a_10_nm_film_percent": 20, "width_of_hyperbolic_range_eV": 0.0, "absorption_of_a_small_sphere_in_water_um2_per_um3": {"400 to 700 nm": 15, "700 to 1350 nm": 4.0}, "mean_interband_ε2_from_800_to_2500_nm": 32}, "structure": {"cell": {"a": 3.932, "c": 3.403}, "sites": [["Co", "1a", 0, 0, 0], ["Ni", "1c", 0.5, 0.5, 0], ["Pd", "2e", 0, 0.5, 0.5]], "relaxed_in": "r²SCAN", "starting_structure": "a calculated one from the Alexandria database"}, "ground_state": {"method": "r²SCAN", "program": "dft", "energy_above_hull_meV_per_atom": 55, "magnetic_order": "ferromagnetic"}, "notes_on_the_results": {"notes": ["The free electrons' plasma energy is 6.55 eV (6.3 across c and 7.1 along c). The plasmon is given for light polarised along c, where the crystal conducts best. That polarisation's ε₁ first rises through zero at 7.71 eV, but with an ε₂ of 2.2 that is too damped to count as a plasmon. With such a loss a zero counts only if its width is under a fifth of its energy, and this one's width is 2.95 eV. That polarisation has no plasmon up to 24 eV.", "For light polarised along c, the ε₂ of the transitions between bands is already over 1 at 0.3 eV, the lowest energy that is looked at, so no onset is given.", "At 633 nm, depending on the polarisation, it reflects 70% across c and 66% along c, a contrast of 4 points.", "The absorption of a small sphere of it in water has no strong, clear peak between 0.5 and 5 eV, but rises to 107 μm² per μm³ by 5 eV. The sphere's plasmon needs ε₁ near −3.5 and a small ε₂.", "From 7.72 eV to 7.96 eV, ε₁ is negative for one polarisation and positive for another. But to count as hyperbolic it has to be larger in size than ε₂ in both, and no such range is 0.05 eV wide. Within that stretch it comes nearest at 7.81 eV, where ε is −0.16 + 2.3i across c and 0.15 + 2.2i along c."]}, "run_times": {"this_property": ["r²SCAN single point with independent-particle optics (4 atoms, 4,056 k-points, 2,028-point k-mesh for the optics, 76 bands, k·p interpolation between the k-points, spin-polarised): 78 s on 4 vCPUs (AMD EPYC)."]}}